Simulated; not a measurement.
{"formula": "Mn", "space_group": "Im-3m", "property": "magnetocrystalline anisotropy and orbital moments", "method": {"name": "r²SCAN with spin–orbit coupling, by second variation with a local stand-in for r²SCAN's exchange–correlation kernel in the spins' response", "program": "dft", "known_error": "On 20 ferromagnetic metals in our tests, given their measured structures and orders, it had the measured easy direction for 15 and the anisotropy constant within a factor of two for 10, but another order can reverse its sign."}, "notes": ["These values belong to the calculated collinear order, which may well not be the real one, and another order would have others.", "In the calculated order, spins are opposed in all of the Mn–Mn pairs at 2.69 Å and in none at 3.10 Å. The real crystal's pattern can be another.", "The finest k-mesh has 4,200 points, with 61 empty bands and a smearing of 0.1 eV.", "The anisotropy is for 0 K, and includes the dipolar energy.", "The remaining notes are on the crystal's structure and ground state.", "r²SCAN can give a metal moments that are too large, or that the real one lacks, and can choose the wrong order.", "r²SCAN's large moments on Mn made several metals' volumes over 5% too large in our tests."], "values": {"anisotropy_constant_MJ_per_m3": 0.0073, "anisotropy_energy_meV_per_magnetic_atom": 0.0007, "easy_axis": "[1 −1 −1]", "direction_is_clear_of_the_k_point_error": false}, "structure": {"cell": {"a": 3.102}, "sites": [["Mn", "2a", 0, 0, 0]], "relaxed_in": "r²SCAN", "starting_structure": "a calculated one from the Open Quantum Materials Database"}, "ground_state": {"method": "r²SCAN", "program": "dft", "energy_above_hull_meV_per_atom": 0, "magnetic_order": "antiferromagnetic"}, "notes_on_the_results": {"notes": ["Spin–orbit coupling is added to the collinear state by second variation. In r²SCAN the spin moments within atomic spheres are Mn ±3.84 μB.", "The easy axis comes out as [1 −1 −1]. Spins at right angles to it, along [110], cost 0.0007 meV per magnetic atom more, so K = 0.0073 MJ/m³, to within about 0.0254 from the k-points and their smearing. K is too near its error, so which direction is easier isn't settled.", "In meV per magnetic atom, the energy along [110] less that along [1 −1 −1] is made of +0.0006 from spin–orbit coupling in second variation and +0.0001 from the dipolar fields of every atom's moment (without a sample's shape). Half the change in each element's spin–orbit energy is Mn +0.0006. That would add up to the first part if second order were exact.", "Orbital moments within atomic spheres are all under 0.002 μB.", "The remaining notes are on the crystal's structure and ground state.", "The crystal's relaxation began in space group P6/mmm with 3 atoms in the primitive cell, and didn't keep that symmetry, though it ended within 0.03 Å of some that it had lacked."]}, "run_times": {"this_property": ["r²SCAN single point with force-theorem magnetic anisotropy (6 atoms, 525 k-points, spin-polarised): 61 s on 4 vCPUs (Intel Xeon).", "r²SCAN single point with force-theorem magnetic anisotropy (6 atoms, 525 k-points, 4,200-point k-mesh for the non-self-consistent bands, spin-polarised): 54 s on 16 vCPUs (Intel Xeon).", "pymatgen, Ewald sums of magnetic dipoles: 1 s on 4 vCPUs (AMD EPYC).", "Together these used 19 vCPU-minutes."]}}